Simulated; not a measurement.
{"formula": "ScTiSbO6", "space_group": "P-31c", "property": "point defect", "of": {"defect": "Nb on Ti's site"}, "method": {"name": "r²SCAN supercell at one k-point, searched from several starting structures in PBEsol, relaxed in VASP, given its energies by single points in our DFT code, corrected for its size, and set against HSE06's band edges", "program": "VASP 6.6.1 for the supercells' structures, with our DFT code for their energies, our DFT code for the band edges and the permittivity, and pydefect 0.10.1 for the correction", "known_error": "Twenty donors' levels were 0.15 eV from measured ones on average, but the seven deeper than 0.1 eV were 0.4 off and the worst 1.4; formation energies were 0.5 eV off for Schottky and Frenkel pairs, nearly all in halides, and a like calculation of neutral oxygen vacancies was 0.8 eV off. All those tests but the oxygen vacancies' had VASP's energies for the supercells, and not our DFT code's. The cells weren't relaxed again in our DFT code, which would usually change the energies only slightly. A capture's relaxation and emission peak are more sensitive to that."}, "notes": ["Charges from +1 to −1 were calculated, in a supercell of 72 atoms whose images lie 10.2 Å apart. There, at one mean-value k-point, away from Γ, VASP relaxed ten defect structures with PBEsol, and then, with r²SCAN, the best at each charge that the defect held. A relaxation stops, often at its first step in the second functional, once it is predicted to gain under 4 meV more in the first or 8 meV in the second, and that gain is counted. One that runs out of steps may have up to 50 meV left. The size correction (after Kumagai and Oba) uses a static permittivity of 27 to 28 by axis.", "Where Nb has a partly filled d or f shell, its levels are less sure, since r²SCAN misplaces such a shell.", "The remaining notes are on the crystal's structure and ground state.", "In a wide-gap oxide of Ti, V, Nb, Ta, Mo or W, the gap in r²SCAN is typically 0 to 15% below the measured edge of absorption, by our tests."], "caution": "Some of these results are doubtful; see the notes after them.", "values": {"host_band_gap_eV": 4.44, "stable_charges": [1, 0, -1], "transition_levels": [{"charges": "+1/0", "above_valence_band_eV": 3.81, "below_conduction_band_eV": 0.62, "kind": "electron localised at the defect"}, {"charges": "0/-1", "above_valence_band_eV": null, "below_conduction_band_eV": null}], "formation_energy_with_fermi_level_at_valence_band_top_eV": {"+1": -2.27, "0": 1.54, "-1": 5.58}, "formation_energy_with_fermi_level_in_mid_gap_eV": -0.06, "growth_for_these_energies": {"favours_the_defect": "most", "chemical_potentials_from_elements_at_0_K_eV": {"Nb": -6.17, "Ti": -6.83}, "in_equilibrium_with": ["the phases into which the crystal would decompose, in its place", "solid TiO₂ from the Materials Project", "solid ScSbO₄ from OQMD", "solid SbO₂ from the Materials Project", "solid ScNbO₄ from the Materials Project"]}, "unpaired_electrons": {"+1": 0, "0": 1, "-1": 0}, "capture_of_a_carrier": {"charge_before": 0, "captures": "hole", "zero_phonon_line_eV": 3.81, "relaxation_energy_eV": 0.82, "mean_phonon_energy_meV": 77, "huang_rhys_factor": 10.7, "classical_barrier_to_nonradiative_capture_eV": 2.71, "emission_peak_if_radiative_eV": 2.99, "emission_width_at_300_K_eV": 0.62}}, "structure": {"cell": {"a": 5.103, "c": 9.12}, "sites": [["Sc", "2b", 0, 0, 0], ["Ti", "2c", "1/3", "2/3", 0.25], ["Sb", "2d", "2/3", "1/3", 0.25], ["O", "12i", 0.0025, 0.3497, 0.1334]], "relaxed_in": "r²SCAN", "starting_structure": "a calculated one from the Alexandria database"}, "ground_state": {"method": "r²SCAN", "program": "our DFT code", "energy_above_hull_meV_per_atom": 58, "magnetic_order": "none"}, "notes_on_the_results": {"notes": ["Aligned by the mean electrostatic potential, HSE06's valence-band top lies 0.73 eV below r²SCAN's, and its conduction-band bottom 0.53 eV above r²SCAN's, whose gap is 3.17 eV with the supercell's settings. These values leave out spin–orbit coupling, which hardly changes the ground state's gap. Unless it is said below, a deep level stays put while those edges move, so its depth changes by that edge's shift.", "The formation energies and levels are from single points in our DFT code with r²SCAN, at the same k-point, on the structures that VASP relaxed: the perfect cell's and the defect's at charges of +1, 0 and −1, and also as the trapped electron distorts it. The elements' energies are our DFT code's too, as the chemical potentials are. The structures, the spins, the orbitals that decide which states count and the relaxation that follows a capture are VASP's. So are r²SCAN's own gap and band edges above, and the energy by which the perfect crystal traps a carrier, which therefore compares only roughly with the energies here.", "At the level (+1/0) the electron is localised on a single Nb (one with 6 O neighbours). Its energy is taken from the orbital that it fills, in the distorted cell with that orbital empty, since r²SCAN would spread it out, and moves with the conduction-band bottom from r²SCAN to HSE06. The level (0/−1) isn't settled, since if the localised electron comes out too deep, it comes out too near the conduction band. The crossing (+1/−1) doesn't depend on that, and lies 3.93 eV above the valence-band top.", "At a charge of +1, it has 6 O at 2.00 Å, where Ti had 6 O at 1.97 Å. At a charge of −1, it has 6 O at 1.91 to 2.08 Å, where Ti had 6 O at 1.97 Å. At a charge of 0 the defect has the localised electron. 73% of its orbital is on one Nb. The Nb's 6 bonds to O, of 2.00 Å, lengthen by between 0.01 and 0.11 Å.", "These energies put the crystal 58 meV per atom above its competing phases of other formulas, so it is taken as level with them, which narrows the chemical potentials' range or fixes them.", "At a charge of 0 the defect can capture a hole from the valence-band top, which frees 3.81 eV. The atoms then move, by 1.2 amu^½ Å in mass-weighted distance, and give 0.82 eV to phonons, so the emission peaks at 2.99 eV. Of that relaxation, 0.37 eV is the correction for the cell's size, mostly for the ions' polarisation beyond it. The motion and its forces are only those within the cell. By the forces that set off that motion, the phonons' mean energy is 77 meV, and so the Huang–Rhys factor is 11. That makes the band 0.59 eV wide at half its height in the cold, and 0.62 eV at 300 K. The two states' parabolas cross 2.7 eV up, which is the classical barrier to capture without light. Any error in HSE06's gap passes into these energies. Stiff modes rule the phonons' mean energy, so the Huang–Rhys factor is a lower bound. This isn't the light of a transition within Nb's own d or f shells, which wasn't calculated. The hole is taken from its band's edge, though by this method it first traps itself in this crystal, by 0.67 eV, which would lower the zero-phonon line by as much. In our tests in GaN, this method's emission peaks were 0.15 to 0.9 eV too low.", "By this method an electron also traps itself in the perfect crystal, by 0.42 eV, so no more than the rest of its depth binds it to the defect.", "These numbers aren't settled, and are only for information. Counted from the valence-band top, the runs put the level (0/−1) at 4.04 eV.", "O₂ is taken as no richer than at 1000 K and 1 bar, and all else is at 0 K. With the Fermi level less than 2.27 eV above the valence-band top its energy is below zero, so it would form until it had pushed the Fermi level back. No growth is in equilibrium with so unstable a crystal. Its own atoms' chemical potentials are on average 0.06 eV higher than those that are used, and one element's may be many times that, which would shift the formation energies, but not the levels.", "The charge 0 is stable by only 0.12 eV, which is within this method's error, so it may not be stable at all. Each charge's spin was chosen at a k-point that splits degenerate levels, and in PBEsol unless another came close there, so a higher one may be the true one. Only the nearest neighbours are listed, so longer bonds may be left out. In such a compound of Ti, HSE06's gap may be too wide as well as too narrow, and the levels' depths err with it. The edges' error also passes into the formation energies of charged states, and of those with a shallow or localised carrier."]}, "run_times": {"this_property": ["Our DFT code, r²SCAN single point (18 atoms, 48 k-points): 11 s on 4 vCPUs (Intel Xeon).", "Our DFT code, HSE06 single point with band energies (18 atoms, 32 k-points, bands at 1 k-point): 31 s on 16 vCPUs (Intel Xeon).", "Our DFT code, r²SCAN single point with band energies (18 atoms, 144 k-points, bands at 4 k-points): 23 s on 4 vCPUs (Intel Xeon).", "Our DFT code, r²SCAN DFPT Γ-point phonons, permittivity and Born charges with their ground state (18 atoms, 48 k-points, further k-points of its own for the field's response): 26 s on 16 vCPUs (AMD EPYC).", "pydefect, finite-size charge corrections, 17 runs: 1 to 3 s each on 4 vCPUs (AMD EPYC), summing to 36 s.", "Our DFT code, r²SCAN single point, 5 runs (72 atoms, 1 k-point): from 54 s to 2.5 min (both of those: charged cell) on 4 vCPUs (Intel Xeon), summing to 8.4 min.", "Our DFT code, r²SCAN single point with band energies (18 atoms, 144 k-points, bands at 14 k-points): 36 s on 4 vCPUs (Intel Xeon).", "Its runs, timed or not, include those on the perfect crystal, and any on an element, but not those behind its hull of competing phases."]}}